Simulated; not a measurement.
{"formula": "Ag3VO4", "space_group": "C2/c", "property": "an insulator's gap by GW with its levels iterated, and r²SCAN's screening held", "method": {"name": "evGW₀, starting from the crystal as relaxed in r²SCAN", "program": "VASP 6.6.1; our DFT code", "as_run": ["evGW₀, by VASP on top of our DFT code's G₀W₀, on the structure that r²SCAN relaxed in our DFT code, without spin–orbit coupling or phonons. The levels in G are iterated, while the orbitals and the screening stay r²SCAN's."], "by_quantity": ["band gap, least direct gap: evGW₀"], "in_general": "The quasiparticle levels are put back into the Green's function until they reproduce themselves, while the orbitals and the screening stay r²SCAN's. That suits s and p semiconductors, and fails where r²SCAN's bands are poor. Spin–orbit coupling and phonons are left out. On nine simple solids it missed measured gaps, with phonons' effect removed, by 0.1 eV on average and 0.4 at worst. Those tests extrapolated the basis, where this calculation takes our DFT code's correction for it, and their errors needn't hold where compact d or f levels form a band edge. Our DFT code calculates the first step and VASP the further cycles. Our own scripts extrapolate the first step in k-points, apply our DFT code's correction for the incomplete basis, add the cycles' change, and interpolate onto denser bands."}, "notes": ["evGW₀, by VASP on top of our DFT code's G₀W₀, on the structure that r²SCAN relaxed in our DFT code, without spin–orbit coupling or phonons. The levels in G are iterated, while the orbitals and the screening stay r²SCAN's."], "caution": "Some of these results are doubtful; see the notes after them.", "structure": {"cell": {"a": 10.083, "b": 4.986, "c": 10.202, "beta": 115.64}, "sites": [["Ag", "4a", 0, 0, 0], ["Ag", "8f", 0.2378, 0.4528, 0.0945], ["V", "4e", 0, 0.5358, 0.25], ["O", "8f", 0.0931, 0.3329, 0.3979], ["O", "8f", 0.1207, 0.2653, 0.7127]], "relaxed_in": "r²SCAN", "starting_structure": "a measured one from the Crystallography Open Database"}, "values": {"band_gap_by_evGW₀_in_eV": 2.37, "least_direct_gap_by_evGW₀_in_eV": 2.85}, "notes_on_the_results": {"notes": ["Band gap by evGW₀: 2.37 eV, indirect, from a point near k = (0, 0.59, 0) to Γ. The least direct gap is 2.85 eV, at a point near k = (0, 0.3, 0). Here k is in the reciprocal axes of the conventional cell.", "Between the two edge states r²SCAN gives a gap of 1.17 eV, one step of GW from it gives 2.19 and evGW₀ gives 2.37.", "One step keeps only the share Z of the correction, 0.73 at the top and 0.77 at the bottom.", "Convergence: the first step is our DFT code's, extrapolated in its k-mesh, and with that program's own correction for its incomplete basis, which VASP's cycles lack. What the cycles add to it is VASP's, on 9 k-points with the screening cut off at 100 eV. The numerical error is about ±0.29 eV, its largest part from the first step. That error's share from the basis isn't measured for this crystal, but is taken as 40% of G₀W₀'s correction for it, and at least 0.25 eV, with more for the cycles.", "The compact d levels of Ag and V converge very slowly with the basis in GW, so where they form a band edge, the gap rests on our DFT code's correction for that basis, and may be off by a few tenths of an eV. But its accuracy isn't established for V, where the error may be larger."], "on_the_method": {"caveats": ["The compact d levels of Ag and V converge very slowly with the basis in GW, so where they form a band edge, the gap rests on our DFT code's correction for that basis, and may be off by a few tenths of an eV. But its accuracy isn't established for V, where the error may be larger.", "The numerical error is about ±0.29 eV, its largest part from the first step. That error's share from the basis isn't measured for this crystal, but is taken as 40% of G₀W₀'s correction for it, and at least 0.25 eV, with more for the cycles."], "uncertainty_of_the_calculation": {"band gap": "0.29 eV"}}}, "run_times": {"this_calculation": ["Our DFT code, G₀W₀@r²SCAN quasiparticle energies with their ground state (16 atoms, 15 k-points, 619 bands, 100 eV screening cutoff): 31 s on 4 vCPUs (Intel Xeon).", "Our DFT code, G₀W₀@r²SCAN quasiparticle energies with their ground state (16 atoms, 32 k-points, 619 bands, 100 eV screening cutoff): 23 s on 16 vCPUs (Intel Xeon).", "Our DFT code, G₀W₀@r²SCAN quasiparticle energies without the basis correction, with their ground state (16 atoms, 32 k-points, 619 bands, 100 eV screening cutoff): 78 s on 16 vCPUs (Intel Xeon).", "Our DFT code, G₀W₀@r²SCAN quasiparticle energies with the basis correction, with their ground state (16 atoms, 32 k-points, 424 bands, 100 eV screening cutoff): 67 s on 16 vCPUs (Intel Xeon).", "Our DFT code, r²SCAN single point with band energies, 2 runs (16 atoms, 50 k-points): 12 s (bands at 11 k-points) and 13 s (bands at 2 k-points) on 4 vCPUs (Intel Xeon)."]}}